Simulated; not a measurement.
{"formula": "Ba6Ag5Bi", "space_group": "Immm", "property": "orbital make-up of the electronic states", "method": {"name": "r²SCAN, with Löwdin's projections of the states", "program": "our DFT code", "known_error": "In our tests on 61 crystals, our DFT code and VASP agreed within 0.05 eV on a centre and 1 point on a share nine times in ten, but another choice of orbitals often changes a share by 10 to 60% of itself, and typically moves a centre by 0.1 eV, or by 0.3 for an early metal's d and 0.7 for a metal's p."}, "notes": ["Our DFT code projects the states on free atoms' orbitals, made orthogonal by Löwdin's method, and our own script averages over energy, so counts and shares are approximate.", "A shell's centre is the mean energy of the middle 80% of its filled states, over all its element's atoms, and its marks are the means around their 10% and 90% points. Its count includes its share of the bonds, so a formally empty shell has one too.", "Energies are from the Fermi level, and states are counted down to −12 eV, or −17 for Ba 5p, Bi 6s and Bi 6p. A shell may have gaps between its marks, so its centre is a mean and needn't be a level. Weight in a distant band can pull a mark far out, and the centre too.", "Densities of states are of both spins, and are converged to about 5%, except beside narrow peaks and in dips. Those at the Fermi level are averaged over about 0.1 eV, so beside a steep edge they take in its tail.", "The rest of the states lies in shells that aren't named, such as most elements' outer s, or in no orbital, as between the atoms. Most metals' empty p shells aren't projected on, so their neighbours' counts and shares take in part of that weight.", "The empty d shell of Ba is projected on for the shares, and not for the counts.", "The d shell of Ba is wide enough to take in part of the neighbours' states, so its weight at the Fermi level can be too high.", "These states are calculated without spin–orbit coupling, which would split Ba 5p and Bi 6p."], "values": {"filled_shells": {"Ba 5p": {"electrons_per_atom": 6.0, "centre_eV": -14.42, "lower_mark_eV": -14.7, "upper_mark_eV": -14.2}, "Ag 4d": {"electrons_per_atom": 9.9, "centre_eV": -4.8, "lower_mark_eV": -4.9, "upper_mark_eV": -4.6}, "Bi 6s": {"electrons_per_atom": 1.9, "centre_eV": -10.43, "lower_mark_eV": -10.9, "upper_mark_eV": -9.8}, "Bi 6p": {"electrons_per_atom": 4.8, "centre_eV": -1.88, "lower_mark_eV": -3.2, "upper_mark_eV": -1.1}}, "states_at_the_fermi_level_per_eV_per_atom": 0.79, "mean_states_per_eV_per_atom_in_ranges_from_the_fermi_level": {"−1.5 to 0 eV": 0.34, "−0.3 to 0 eV": 0.71, "0 to 0.3 eV": 0.79, "0 to 1.5 eV": 0.81}, "shares_at_the_fermi_level_percent": {"Ba 5d": 65, "Bi 6p": 3, "Ag 4d": 1, "the rest": 31}, "states_at_the_fermi_level_per_eV_per_atom_of_its_element": {"Ba 5d": 1.02, "Ag 4d": 0.028, "Bi 6s": 0.023, "Bi 6p": 0.28}}, "structure": {"cell": {"a": 5.823, "b": 8.264, "c": 17.606}, "sites": [["Ba", "4g", 0, 0.2458, 0], ["Ba", "8l", 0, 0.2515, 0.3321], ["Ag", "2b", 0, 0.5, 0.5], ["Ag", "4i", 0, 0, 0.1676], ["Ag", "4j", 0.5, 0, 0.3296], ["Bi", "2c", 0.5, 0.5, 0]], "relaxed_in": "r²SCAN", "starting_structure": "a calculated one from the Alexandria database"}, "ground_state": {"method": "r²SCAN", "program": "our DFT code", "energy_above_hull_meV_per_atom": 70, "magnetic_order": "none"}, "notes_on_the_results": {"notes": ["Within 1.5 eV of the Fermi level the density of states, per eV and atom and averaged over about 0.1 eV, is highest (1.25) at +1.10 eV. It stays above half of that from +0.53 to +1.38 eV. Within 1.5 eV of the Fermi level it is lowest (0.053) at −0.80 eV."]}, "run_times": {"this_property": ["Our DFT code, r²SCAN single point with density of states, 2 runs (12 atoms, 7×7×7 k-mesh, 12×12×12 k-mesh for the density of states): 1.8 to 1.9 min each on 16 vCPUs (AMD EPYC).", "Of these, the runs added for the analysis of the shells (methods run: r²SCAN) used 28 vCPU-minutes.", "Of these, the runs added for the analysis of the Fermi level (methods run: r²SCAN) used 31 vCPU-minutes.", "A calculation may also rest on runs that weren't added for it."]}}